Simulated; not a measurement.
{"formula": "VPt8", "space_group": "I4/mmm", "property": "vacancy", "of": {"defect": "Pt vacancy", "charge": 0}, "method": {"name": "r²SCAN supercell, relaxed in a fixed cell", "program": "dft", "known_error": "In 25 pure metals the vacancy's energy was 0.3 eV from the measured one on average and up to 1.1 eV off; no alloy or metallic compound was checked, and of magnetic compounds only two oxides, whose O vacancies were 0.3 and 0.9 eV too high."}, "notes": ["An element's sites are numbered in the order in which the structure lists them.", "The values leave out spin–orbit coupling."], "caution": "The crystal's structure or ground state is in some doubt; see the notes after the results.", "values": {"formation_energy_with_its_atom_put_in_its_element_eV": null, "element_as": null, "change_of_net_moment_muB": null}, "structure": {"cell": {"a": 8.335, "c": 3.881}, "sites": [["V", "2a", 0, 0, 0], ["Pt", "8h", 0.3393, 0.3393, 0], ["Pt", "8i", 0.3283, 0, 0]], "relaxed_in": "r²SCAN", "starting_structure": "a calculated one from the Materials Project"}, "ground_state": {"method": "r²SCAN", "program": "dft", "energy_above_hull_meV_per_atom": 0, "magnetic_order": "ferromagnetic", "kind_of_order_is_decided_in_this_method": false}, "notes_on_the_results": {"notes": ["Its energy isn't settled. It changes the moments of atoms over 5.4 Å away by up to 1.3 μB, so the supercell has left the crystal's magnetic state. In a supercell of 72 atoms that repeats every 11.4 Å, the calculation gave 0.82 eV for the vacancy on Pt1, against fcc Pt (space group Fm-3m). The cell's net moment changed by −0.11 μB. A lone vacancy's energy in this crystal may be very different, so nothing here counts as a value. A learned potential (PET-OMat) gave DFT its first guess.", "The remaining notes are on the crystal's structure and ground state.", "The magnetic order is undecided, since the lowest states are too close to rank with confidence. DFT often gives a metal weak moments that the real one lacks, so this one's may not be real."]}, "run_times": {"this_property": ["The learned potential PET-OMat, relaxations of a supercell with a vacancy (71 atoms, 2 defect positions): 33 s on 16 vCPUs (AMD EPYC).", "r²SCAN relaxation in a fixed cell, with its SCF unconverged, 2 runs (71 atoms, 16 k-points, spin-polarised): 48 min and 54 min (1 step) on 16 vCPUs.", "r²SCAN relaxation in a fixed cell, 2 runs (71 atoms, 16 k-points, spin-polarised, 4 steps): 2.5 h each on 32 vCPUs.", "r²SCAN relaxation in a fixed cell, 3 runs (16 k-points, spin-polarised, 4 steps): from 49 min (72 atoms) to 86 min (71 atoms) on 16 vCPUs (AMD EPYC), summing to 3.5 h.", "r²SCAN single point, 4 runs (spin-polarised): from 2.2 min (9 atoms, 1,000 k-points) to 11 min (71 atoms, 5×5×5 k-mesh) on 16 vCPUs (AMD EPYC), summing to 19 min.", "r²SCAN single point (9 atoms, 128 k-points, spin-polarised): 51 s on 4 vCPUs (AMD EPYC).", "Together these used 247 vCPU-hours.", "Its runs, timed or not, include those on the perfect crystal, but not any shared ones behind its element's energy."]}}